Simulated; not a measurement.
{"formula": "Ba4In2Te2Se5", "space_group": "P4/mbm", "property": "lattice thermal conductivity", "of": {"temperature_K": 300}, "method": {"name": "the phonons' Boltzmann equation with three-phonon, four-phonon and isotope scattering, and wave-like tunnelling between branches, on forces from r²SCAN+rVV10", "program": "The DFT code, phono3py 4.13 and FourPhonon 1.3, with our own scripts for the force constants", "known_error": "In our test of r²SCAN near 300 K on 44 crystals that are bonded in three dimensions, it lay typically 13% above single crystals' measured values and 50% above polycrystals', and one in ten was off by a factor of 2."}, "notes": ["The crystal is taken as perfectly ordered, and any mixing of its elements on one kind of site, as in a solid solution, would usually lower the conductivity, and greatly if their masses differ widely.", "The conductivity is a mean over directions, for the perfect lattice as it is at 0 K, whether or not that survives to this temperature.", "The force constants were fitted to the forces in 54 randomly displaced supercells, with Born charges found by perturbation theory with r²SCAN.", "The strongest bonds set the cubic forces' share, which says little of a loosely held atom.", "The carriers' medians are weighted by the heat that each mode carries, and that of the free path needn't be the product of the other two. These medians follow whichever modes still carry the heat, so more scattering can raise them.", "Branches are counted from the lowest at each wavevector.", "The phonons' mesh has 245 wavevectors, and a listed mode's share of the heat is that of all its equivalent wavevectors together. The modes nearest Γ also stand for the longer waves that the mesh misses, so their shares, and those of the lowest frequencies, depend on the mesh.", "Tunnelling between branches is in the conductivity, and is left out of the shares of the heat and of the medians.", "The grains' walls are taken to scatter every phonon. The values by axis within one grain have the bulk crystal's tunnelling.", "An element's sites are numbered in the order in which the structure lists them.", "Wavevectors q are in the reciprocal axes of the conventional cell.", "The values leave out spin–orbit coupling.", "The remaining notes are on the crystal's structure and ground state.", "The gap in r²SCAN+rVV10 is typically 20 to 30% too narrow, by our tests.", "With spin–orbit coupling a gap in r²SCAN+rVV10 is usually too narrow, so it needn't be nearer the real one than the gap without."], "caution": "The crystal's structure or ground state is in some doubt; see the notes after the results.", "structure": {"cell": {"a": 8.605, "c": 11.338}, "sites": [["Ba", "4e", 0, 0, 0.2867], ["Ba", "4g", 0.155, 0.655, 0], ["In", "4f", 0, 0.5, 0.345], ["Te", "4h", 0.1815, 0.6815, 0.5], ["Se", "2a", 0, 0, 0], ["Se", "8k", 0.3408, 0.8408, 0.1977]], "relaxed_in": "r²SCAN+rVV10", "starting_structure": "a calculated one from the Materials Project"}, "values": {"conductivity_W_per_m_K": 1.0, "conductivity_by_axis_W_per_m_K": {"a": 1.0, "b": 1.0, "c": 0.99}, "isotopically_pure_conductivity_W_per_m_K": 1.0, "conductivity_in_100_nm_grains_W_per_m_K": 0.79, "conductivity_by_axis_within_one_100_nm_grain_W_per_m_K": {"a": 0.81, "b": 0.81, "c": 0.75}, "frequency_below_which_heat_is_carried_in_100_nm_grains_cm-1": {"50%": 34, "90%": 81}, "percent_of_heat_by_the_lowest_three_branches_in_100_nm_grains": 61, "lattice_thermal_diffusivity_mm2_per_s": 0.81, "isochoric_heat_capacity_MJ_per_m3_K": 1.25, "heat_carriers": {"median_free_path_nm": 20, "median_speed_km_per_s": 1.7, "median_lifetime_ps": 12, "percent_of_heat_capacity_that_carries_half_the_heat": 0.98}, "frequency_below_which_heat_is_carried_cm-1": {"50%": 30, "90%": 74}, "percent_of_heat_by_frequency_cm-1": {"0 to 20": 23, "20 to 30": 30, "30 to 40": 19, "40 to 50": 9, "50 to 60": 5, "60 to 70": 3, "70 to 80": 3, "80 to 90": 3, "90 to 100": 2, "over 100": 3}, "percent_of_heat_by_branch": {"1": 18, "2": 26, "3": 25, "4": 4, "5": 4, "6": 1, "7 to 78": 22}, "modes_that_carry_the_most_heat": [{"branch": 3, "at": "q = (0, 0, 1/5)", "equivalent_wavevectors": 2, "frequency_cm-1": 21, "speed_km_per_s": 3.4, "lifetime_ps": 42, "percent_of_heat": 4.5}, {"branch": 3, "at": "q = (1/7, 0, 1/5)", "equivalent_wavevectors": 8, "frequency_cm-1": 25, "speed_km_per_s": 2.9, "lifetime_ps": 18, "percent_of_heat": 4.4}, {"branch": 3, "at": "q = (1/7, 0, 0)", "equivalent_wavevectors": 4, "frequency_cm-1": 17, "speed_km_per_s": 3.0, "lifetime_ps": 27, "percent_of_heat": 3.9}, {"branch": 2, "at": "q = (1/7, 0, 0)", "equivalent_wavevectors": 4, "frequency_cm-1": 11, "speed_km_per_s": 1.9, "lifetime_ps": 56, "percent_of_heat": 3.4}, {"branch": 2, "at": "q = (1/7, 0, 1/5)", "equivalent_wavevectors": 8, "frequency_cm-1": 15, "speed_km_per_s": 1.8, "lifetime_ps": 34, "percent_of_heat": 3.4}, {"branch": 3, "at": "q = (1/7, 1/7, 0)", "equivalent_wavevectors": 4, "frequency_cm-1": 25, "speed_km_per_s": 3.0, "lifetime_ps": 25, "percent_of_heat": 3.1}, {"branch": 2, "at": "q = (1/7, 1/7, 1/5)", "equivalent_wavevectors": 8, "frequency_cm-1": 19, "speed_km_per_s": 1.9, "lifetime_ps": 34, "percent_of_heat": 3.0}, {"branch": 3, "at": "q = (1/7, 1/7, 1/5)", "equivalent_wavevectors": 8, "frequency_cm-1": 30, "speed_km_per_s": 2.7, "lifetime_ps": 14, "percent_of_heat": 2.6}], "heat_capacity_weighted_anharmonic_linewidth_percent_of_frequency": 1.8, "cubic_forces_at_classical_thermal_displacements_percent_of_harmonic": 21, "four_phonon_percent_of_heat_carrying_phonons_scattering": 9, "tunnelling_percent_of_conductivity": 12}, "ground_state": {"method": "r²SCAN+rVV10", "program": "dft", "energy_above_hull_meV_per_atom": 0, "magnetic_order": "none"}, "notes_on_the_results": {"notes": ["The conductivity would be 10% higher without four-phonon scattering, and unchanged in the relaxation-time approximation.", "Our own correction for the longest sound waves, which phono3py's mesh samples poorly, gives 12% of the conductivity.", "Tunnelling isn't calculated again for the mean values without four-phonon scattering, with one isotope of each element and in grains, but is held at 0.13 W/(m K).", "By the fitted force constants, the lowest optical mode at Γ is 44 cm⁻¹, moving the atoms mostly perpendicular to c, with 51% of its kinetic energy on Ba (45% on Ba1), 27% on Se (27% on Se2) and 18% on In; and the lowest mode of the waves that double the cell, at Z, is 19 cm⁻¹, moving the atoms mostly perpendicular to c, with 52% of its kinetic energy on Ba (26% on Ba2 and 26% on Ba1), 34% on Se (26% on Se2) and 12% on In. Under 40 cm⁻¹ the fit can be off by tens of cm⁻¹, and can hide a weak instability.", "A separate calculation of its harmonic spectrum, by frozen waves, found no imaginary mode at its own wavevectors.", "The remaining notes are on the crystal's structure and ground state.", "The ground state's band edges weren't searched for again with spin–orbit coupling, so its gap with that may be too wide."]}, "run_times": {"this_property": ["Drawing of randomly displaced supercells: 3 s on 4 vCPUs (Intel Xeon).", "r²SCAN+rVV10 single point, 16 runs: from 3 s (78 atoms, 4 k-points) to 4 s (130 atoms, 4 k-points) on one H100 GPU, summing to 59 s.", "r²SCAN+rVV10 single point, 28 runs: from 19 s (104 atoms, 2 k-points) to 3.6 min (78 atoms, 2×2×2 k-mesh) on 16 vCPUs, summing to 24 min.", "r²SCAN+rVV10 single point, 14 runs: from 51 s (78 atoms, 4 k-points) to 5.2 min (104 atoms, 4 k-points) on 4 vCPUs, summing to 24 min.", "r²SCAN DFPT permittivity and Born charges with their ground state (26 atoms, 36 k-points, further k-points of its own for the field's response): 73 s on 16 vCPUs (Intel Xeon).", "phono3py and FourPhonon, phonon Boltzmann transport with three-phonon scattering and randomly sampled four-phonon processes, after a fit of force constants to given forces (26 atoms, 245 three-phonon q-points): 3.6 min on 16 vCPUs (AMD EPYC).", "Together these used 9.3 vCPU-hours and 59 s of an H100."]}}